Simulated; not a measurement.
{"material": "Ru(0001) on YTaO₄(010) (M′-fergusonite structure)", "family": "metal films on oxides and halides", "design": {"metal": "Ru(0001)", "substrate": "YTaO4(010)"}, "interface": "Ru(0001) on YTaO₄(010) (M′-fergusonite structure)", "metal_structure": "hcp", "model": "A clean film on a clean face, at 0 K. It is strained to a common cell with at least six of its atoms to a layer, and never to a smaller one or a multiple of that, even where the two lattices match, so it usually meets the face at many different sites. The work of adhesion is the work to part them, or twice the metal's surface energy if that is less. The contact angle follows from it by the Young–Dupré equation.", "method": "r²SCAN+rVV10 with PAW at 450 eV, in the DFT code. The learned potential PET-MAD searched for the face's reconstruction and the film's placing, and DFT relaxed the lowest that it found, with the ceramic's lower half held and the film's outer layers rigid. There is no dipole correction. Each material's crystal and surface energy, and an insulator's band edges, were calculated once beforehand, and aren't among this design's timed runs.", "check_against_measurements": {"summary": "The work of adhesion was compared with published wetting, mostly read at second hand (Harding 1970, Ogino 1973, Li 1992, Gladkikh 2015, and others). Nearly all is of liquid drops, whose works were divided by 0.78, the median ratio of the liquids' measured tensions to the calculated surface energies. On 46 pairs, changes were 0.73 J/m² off, against 0.84 for predicting none, but changes of substrate alone were no better than predicting none, and Fe, Co and Ni on silica came out about 1 J/m² too low. So the least change is supported only for a change of metal. A single contact angle, fitted to all pairs, does better, at 0.60. Pairs that reacted in the laboratory were left out, though some are allowed here, such as Ti on MgO. The angle was not scored, and the height and the barrier are unchecked. Three pairs that were found later, on Y₂O₃ and BaTiO₃, were missed by 0.4 to 0.6 J/m², and leave those figures nearly as they are. Only 16 of the listed crystals were compared, so the rest are unchecked, as are films of Sb, Bi and compounds.", "properties": {"work of adhesion": {"bar": "missed, with an error in a change of 0.73 J/m² where at most 0.45 was allowed, and 73% of signs right where 80% were needed", "least_change_taken_as_resolved": "0.8 J/m²"}}, "failed": {"a work of adhesion's change between two substrates": "an error in a change of 0.68 J/m², against a bar of 0.45 and 0.60 for predicting no change"}}, "warnings": ["There is no Hubbard U, and no spin unless the metal is a magnet, so electrons that pass to the oxide's cations are poorly described."], "work_of_adhesion_J_per_m2": 0.99, "work_to_part_J_per_m2": 0.99, "work_to_part_before_sides_relax_J_per_m2": 1.3, "work_to_part_by_PET_MAD_J_per_m2": 0.54, "given_back_as_sides_relax_J_per_m2": {"film": 0.06, "ceramic": 0.25}, "contact_angle_degrees": 134, "metal_surface_energy_J_per_m2": 3.24, "ceramic_surface_energy_mean_of_both_faces_J_per_m2": 1.03, "first_layer_above_highest_ceramic_atom_angstrom": 2.09, "first_layer_to_nearest_ceramic_atom": {"Ru–O": {"least_angstrom": 2.15, "mean_angstrom": 2.65, "film_atoms": 13, "film_atoms_near_the_least": 6, "near_means_within_angstrom": 0.35}, "Ru–Y": {"least_angstrom": 3.14, "mean_angstrom": 3.54, "film_atoms": 13, "film_atoms_near_the_least": 8, "near_means_within_angstrom": 0.35}, "Ru–Ta": {"least_angstrom": 3.37, "mean_angstrom": 3.96, "film_atoms": 13, "film_atoms_near_the_least": 4, "near_means_within_angstrom": 0.35}}, "in_the_top_angstrom_of_a_cell_of_the_bare_face": "2 O and 1 Y", "area_angstrom2": 80.5, "film_principal_strains": [0.0247, -0.0398], "angle_as_laid_between_film_shortest_in_plane_bond_and_face_shortest_repeat_degrees": 8.5, "k_mesh": [4, 2, 1], "electron_barrier_with_HSE06_edges_eV": 1.39, "ceramic_HSE06_gap_on_its_mesh_eV": 5.75, "barrier_range_over_the_middle_atoms_eV": 0.23, "barrier_definition": "The bulk's HSE06 conduction edge, lined up on the electrostatic potential at the slab's middle atoms, less the slab's r²SCAN+rVV10 Fermi level. The range is the span of those atoms' line-ups. That span is between single sites of a thin, relaxed slab, and isn't the mean's error. In 173 test designs the innermost atoms alone moved the mean by at most about 0.25 eV.", "bulk_HSE06_and_r2SCAN_edges_seconds_on_16_CPUs": 59, "crystals": ["YTaO₄ is indexed in P2/c, with a = 5.103 Å, b = 5.430 Å, c = 5.291 Å, β = 96.4°, as DFT relaxed it. It started from the Crystallography Open Database's entry 1535553, which PET-MAD relaxed first."], "structure_relaxed_by_PET_MAD": {"cell_angstrom": [[-4.72, -5.071, 0.0], [6.434, -10.141, 0.0], [0.0, 0.0, 29.583]], "elements": ["O", "O", "O", "O", "O", "O", "Y", "Y", "Y", "Ta", "Ta", "Ta", "O", "O", "O", "O", "O", "O", "O", "O", "O", "O", "O", "O", "Ta", "Ta", "Ta", "Y", "Y", "Y", "O", "O", "O", "O", "O", "O", "O", "O", "O", "O", "O", "O", "Y", "Y", "Y", "Ta", "Ta", "Ta", "O", "O", "O", "O", "O", "O", "O", "O", "O", "O", "O", "O", "Ta", "Ta", "Ta", "Y", "Y", "Y", "O", "O", "O", "O", "O", "O", "Ru", "Ru", "Ru", "Ru", "Ru", "Ru", "Ru", "Ru", "Ru", "Ru", "Ru", "Ru", "Ru", "Ru", "Ru", "Ru", "Ru", "Ru", "Ru", "Ru", "Ru", "Ru", "Ru", "Ru", "Ru", "Ru", "Ru", "Ru", "Ru", "Ru", "Ru", "Ru", "Ru", "Ru", "Ru", "Ru", "Ru", "Ru", "Ru", "Ru", "Ru", "Ru", "Ru", "Ru", "Ru", "Ru", "Ru", "Ru", "Ru", "Ru", "Ru", "Ru"], "positions_angstrom": [[-1.434, -8.698, 5.5], [-2.006, -3.627, 5.5], [3.857, -8.698, 5.5], [0.503, -6.514, 5.5], [-0.068, -1.444, 5.5], [1.075, -11.585, 5.5], [1.894, -5.071, 6.436], [-3.397, -5.071, 6.436], [2.466, -10.142, 6.436], [-0.466, -7.606, 6.614], [-1.037, -2.536, 6.614], [4.826, -7.606, 6.614], [0.927, -8.824, 7.355], [0.355, -3.753, 7.355], [1.498, -13.894, 7.355], [-1.858, -6.388, 7.354], [4.005, -11.459, 7.354], [3.434, -6.388, 7.354], [0.199, -1.368, 8.155], [1.342, -11.51, 8.155], [0.771, -6.439, 8.155], [-1.702, -8.773, 8.156], [-2.273, -3.702, 8.156], [3.59, -8.773, 8.156], [1.609, -2.535, 8.85], [2.752, -12.676, 8.85], [2.18, -7.606, 8.85], [-0.18, -10.141, 9.198], [-0.751, -5.071, 9.198], [5.112, -10.141, 9.198], [-2.448, -6.348, 10.042], [3.414, -11.418, 10.042], [2.843, -6.348, 10.042], [0.946, -3.794, 10.042], [2.089, -13.935, 10.042], [1.518, -8.864, 10.042], [-1.141, -8.879, 10.983], [-1.703, -3.792, 10.976], [4.165, -8.867, 11.05], [0.195, -6.35, 10.982], [-0.361, -1.262, 10.986], [0.764, -11.418, 11.051], [1.894, -5.088, 11.766], [-3.396, -5.058, 11.767], [2.466, -10.142, 11.773], [-0.474, -7.613, 12.141], [-1.029, -2.535, 12.138], [4.825, -7.608, 12.215], [0.962, -8.757, 12.843], [0.388, -3.685, 12.873], [1.542, -13.795, 12.96], [-1.889, -6.46, 12.887], [3.974, -11.524, 12.842], [3.388, -6.495, 12.962], [0.25, -1.258, 13.645], [1.394, -11.397, 13.756], [0.781, -6.353, 13.627], [-1.75, -8.892, 13.632], [-2.275, -3.784, 13.619], [3.535, -8.889, 13.765], [1.605, -2.546, 14.269], [2.863, -12.598, 14.311], [2.072, -7.681, 14.324], [-0.292, -10.233, 14.747], [-0.762, -5.083, 14.692], [5.229, -10.049, 14.754], [-2.082, -6.706, 15.53], [4.032, -11.751, 15.502], [2.952, -6.654, 15.615], [0.578, -3.487, 15.515], [2.014, -13.649, 15.601], [0.87, -8.518, 15.492], [-0.003, -14.089, 17.753], [-0.103, -16.816, 17.616], [-2.068, -9.792, 17.735], [-2.128, -12.464, 17.716], [-2.274, -15.249, 17.721], [-2.411, -18.077, 17.7], [-4.216, -5.502, 17.741], [-4.289, -8.306, 17.634], [-4.368, -10.955, 17.757], [-4.438, -13.71, 17.597], [0.184, -11.38, 17.736], [-6.614, -9.423, 17.756], [-1.98, -7.008, 17.65], [-0.651, -12.695, 19.826], [-0.733, -15.452, 19.782], [-2.761, -8.382, 19.734], [-2.845, -11.146, 19.823], [-2.96, -13.85, 19.749], [-3.047, -16.614, 19.788], [1.569, -14.26, 19.81], [-4.979, -6.87, 19.732], [-5.062, -9.563, 19.788], [-5.169, -12.332, 19.747], [-0.531, -9.945, 19.768], [-0.85, -18.136, 19.774], [-2.647, -5.704, 19.805], [0.047, -14.114, 21.955], [-0.052, -16.845, 21.955], [-2.064, -9.824, 21.955], [-2.164, -12.554, 21.955], [-2.263, -15.285, 21.955], [-2.362, -18.015, 21.955], [-4.176, -5.534, 21.955], [-4.275, -8.264, 21.955], [-4.375, -10.994, 21.955], [-4.474, -13.724, 21.955], [0.146, -11.384, 21.955], [-6.586, -9.434, 21.955], [-1.965, -7.094, 21.955], [-0.657, -12.684, 24.083], [-0.756, -15.415, 24.083], [-2.768, -8.394, 24.083], [-2.868, -11.124, 24.083], [-2.967, -13.854, 24.083], [-3.066, -16.585, 24.083], [1.554, -14.245, 24.083], [-4.979, -6.834, 24.083], [-5.078, -9.564, 24.083], [-5.178, -12.294, 24.083], [-0.557, -9.954, 24.083], [-0.855, -18.145, 24.083], [-2.669, -5.664, 24.083]]}, "structure_relaxed_by_DFT": {"cell_angstrom": [[-4.72, -5.071, 0.0], [6.434, -10.141, 0.0], [0.0, 0.0, 29.583]], "elements": ["O", "O", "O", "O", "O", "O", "Y", "Y", "Y", "Ta", "Ta", "Ta", "O", "O", "O", "O", "O", "O", "O", "O", "O", "O", "O", "O", "Ta", "Ta", "Ta", "Y", "Y", "Y", "O", "O", "O", "O", "O", "O", "O", "O", "O", "O", "O", "O", "Y", "Y", "Y", "Ta", "Ta", "Ta", "O", "O", "O", "O", "O", "O", "O", "O", "O", "O", "O", "O", "Ta", "Ta", "Ta", "Y", "Y", "Y", "O", "O", "O", "O", "O", "O", "Ru", "Ru", "Ru", "Ru", "Ru", "Ru", "Ru", "Ru", "Ru", "Ru", "Ru", "Ru", "Ru", "Ru", "Ru", "Ru", "Ru", "Ru", "Ru", "Ru", "Ru", "Ru", "Ru", "Ru", "Ru", "Ru", "Ru", "Ru", "Ru", "Ru", "Ru", "Ru", "Ru", "Ru", "Ru", "Ru", "Ru", "Ru", "Ru", "Ru", "Ru", "Ru", "Ru", "Ru", "Ru", "Ru", "Ru", "Ru", "Ru", "Ru", "Ru", "Ru"], "positions_angstrom": [[-1.434, -8.698, 5.5], [-2.006, -3.627, 5.5], [3.857, -8.698, 5.5], [0.503, -6.514, 5.5], [-0.068, -1.444, 5.5], [1.075, -11.585, 5.5], [1.894, -5.071, 6.436], [-3.397, -5.071, 6.436], [2.466, -10.142, 6.436], [-0.466, -7.606, 6.614], [-1.037, -2.536, 6.614], [4.826, -7.606, 6.614], [0.927, -8.824, 7.355], [0.355, -3.753, 7.355], [1.498, -13.894, 7.355], [-1.858, -6.388, 7.354], [4.005, -11.459, 7.354], [3.434, -6.388, 7.354], [0.199, -1.368, 8.155], [1.342, -11.51, 8.155], [0.771, -6.439, 8.155], [-1.702, -8.773, 8.156], [-2.273, -3.702, 8.156], [3.59, -8.773, 8.156], [1.609, -2.535, 8.85], [2.752, -12.676, 8.85], [2.18, -7.606, 8.85], [-0.18, -10.141, 9.198], [-0.751, -5.071, 9.198], [5.112, -10.141, 9.198], [-2.448, -6.348, 10.042], [3.414, -11.418, 10.042], [2.843, -6.348, 10.042], [0.946, -3.794, 10.042], [2.089, -13.935, 10.042], [1.518, -8.864, 10.042], [-1.129, -8.886, 10.95], [-1.702, -3.786, 10.929], [4.161, -8.866, 11.02], [0.199, -6.361, 10.937], [-0.373, -1.259, 10.946], [0.77, -11.421, 11.019], [1.899, -5.095, 11.782], [-3.4, -5.054, 11.78], [2.466, -10.144, 11.805], [-0.468, -7.613, 12.136], [-1.032, -2.537, 12.129], [4.827, -7.609, 12.209], [0.974, -8.76, 12.824], [0.401, -3.69, 12.812], [1.546, -13.807, 12.911], [-1.901, -6.46, 12.824], [3.954, -11.536, 12.816], [3.384, -6.487, 12.909], [0.217, -1.28, 13.576], [1.377, -11.447, 13.726], [0.744, -6.373, 13.562], [-1.724, -8.872, 13.581], [-2.238, -3.778, 13.549], [3.554, -8.848, 13.73], [1.6, -2.543, 14.212], [2.868, -12.64, 14.308], [2.074, -7.651, 14.32], [-0.261, -10.229, 14.712], [-0.758, -5.086, 14.675], [5.202, -10.053, 14.728], [-2.134, -6.665, 15.468], [4.067, -11.789, 15.454], [2.786, -6.429, 15.532], [0.594, -3.49, 15.454], [2.206, -13.888, 15.517], [0.86, -8.496, 15.46], [-0.012, -14.07, 17.648], [-0.096, -16.817, 17.556], [-2.084, -9.813, 17.638], [-2.131, -12.483, 17.642], [-2.266, -15.248, 17.632], [-2.41, -18.042, 17.624], [-4.203, -5.468, 17.649], [-4.285, -8.293, 17.582], [-4.394, -10.937, 17.683], [-4.449, -13.695, 17.549], [0.197, -11.381, 17.645], [-6.592, -9.416, 17.69], [-1.972, -7.019, 17.582], [-0.637, -12.695, 19.731], [-0.737, -15.426, 19.684], [-2.752, -8.4, 19.659], [-2.859, -11.12, 19.731], [-2.954, -13.867, 19.661], [-3.058, -16.582, 19.698], [1.556, -14.257, 19.705], [-4.97, -6.839, 19.646], [-5.071, -9.574, 19.706], [-5.157, -12.309, 19.679], [-0.546, -9.956, 19.671], [-0.844, -18.142, 19.71], [-2.656, -5.676, 19.703], [0.042, -14.102, 21.829], [-0.058, -16.832, 21.829], [-2.07, -9.811, 21.829], [-2.17, -12.542, 21.829], [-2.269, -15.272, 21.829], [-2.368, -18.002, 21.829], [-4.182, -5.521, 21.829], [-4.281, -8.251, 21.829], [-4.38, -10.981, 21.829], [-4.48, -13.712, 21.829], [0.141, -11.371, 21.829], [-6.591, -9.421, 21.829], [-1.971, -7.081, 21.829], [-0.662, -12.672, 23.957], [-0.762, -15.402, 23.957], [-2.774, -8.381, 23.957], [-2.873, -11.111, 23.957], [-2.973, -13.842, 23.957], [-3.072, -16.572, 23.957], [1.548, -14.232, 23.957], [-4.985, -6.821, 23.957], [-5.084, -9.551, 23.957], [-5.184, -12.282, 23.957], [-0.563, -9.941, 23.957], [-0.861, -18.132, 23.957], [-2.675, -5.651, 23.957]]}, "run_times": ["search of a film's placings with PET-MAD (124 atoms): 83 s on 16 vCPUs (AMD EPYC).", "r²SCAN+rVV10 relaxation of a slab, 5 runs (52 to 124 atoms): 50 to 430 s each on 16 vCPUs (AMD EPYC, Intel Xeon).", "r²SCAN+rVV10 levels of a slab (124 atoms): 98 s on 16 vCPUs (Intel Xeon)."]}